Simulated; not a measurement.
{"formula": "UCr5P3", "space_group": "P2_1/m", "property": "surface energy and work function", "of": {"face": "(0 0 1)", "terminations": ["2 Cr, with P at 0.70 Å beneath it as cut", "U, with Cr at 0.48 Å beneath it as cut"]}, "method": {"name": "r²SCAN on a slab", "program": "dft", "known_error": "In our r²SCAN tests on four faces of Fe and Ni, work functions were 0.25 to 1.0 eV too low, and Fe's mean surface energy matched measurement; other magnets' are untested."}, "notes": ["The slab was started in the crystal's magnetic order, and no other was tried at the face.", "Its f electrons can settle in other orbitals than the crystal's, which isn't checked directly. In our tests that moved a metal's surface energy by about 0.1 J/m², and made an oxide's far too high.", "The surface stress is rough: in our test on one face of a metal, it went from 0.8 to 1.9 N/m with the mesh and the thickness.", "The moments are sizes, for each element's outermost atoms, however deep those lie. Each is within a sphere whose radius is about 0.4 of its atom's shortest bond, so a change in that bond at the face changes the value by that alone.", "The cut breaks 22.3 U–Cr (3.15 to 3.27 Å), 14.8 Cr–Cr (2.92 to 2.94 Å), 11.1 Cr–P (2.41 to 2.49 Å) and 7.4 U–P (2.93 Å) bonds per nm², for the two new faces together.", "The slab's two sides differ, so its energy and stress are their means, and any pair of numbers is in the order of the terminations.", "The slab is bare and stoichiometric. A learned potential (PET-OMat) chose its cut and starting positions, from which r²SCAN relaxed it, with its middle held. A reconstruction may have been missed, and no other thickness was tried.", "The values leave out spin–orbit coupling.", "The remaining notes are on the crystal's structure and ground state.", "r²SCAN puts the magnetic metals Cr, Fe and Co too low in energy beside many of their compounds, so one that has been made can seem unstable, most of all where that element is among its competing phases.", "A partly filled 5f shell has several states in r²SCAN, and a calculation can end in one that is up to 0.1 eV per atom above the lowest, with another gap and another ranking of the magnetic orders. In our tests, r²SCAN's volumes for metals with moments on uranium ran from 4% too small to 7% too large.", "DFT can miss strong correlation in the 5f bands of uranium, so the real states at the Fermi level may be quite different.", "r²SCAN can give a metal moments that are too large, or that the real one lacks, and can choose the wrong order.", "r²SCAN's large moments on Cr made several metals' volumes over 5% too large in our tests."], "caution": "Some of these results are doubtful; see the notes after them.", "structure": {"cell": {"a": 7.212, "b": 3.736, "c": 9.706, "beta": 100.12}, "sites": [["U", "2e", 0.1922, 0.25, 0.2769], ["Cr", "2e", 0.0804, 0.25, 0.5894], ["Cr", "2e", 0.3821, 0.25, 0.008], ["Cr", "2e", 0.4603, 0.25, 0.5832], ["Cr", "2e", 0.6825, 0.25, 0.2268], ["Cr", "2e", 0.8678, 0.25, 0.9927], ["P", "2e", 0.1027, 0.25, 0.8436], ["P", "2e", 0.5682, 0.25, 0.8332], ["P", "2e", 0.7492, 0.25, 0.4874]], "relaxed_in": "r²SCAN", "starting_structure": "a calculated one from the Materials Project", "slab": {"atoms": 36, "thickness_A": 19.1, "surface_cell": {"a": 3.74, "b": 7.21, "gamma": 90.0}}}, "values": {"mean_surface_energy_J_per_m2": 1.64, "work_function_eV": [3.38, 2.88], "mean_tensile_surface_stress_averaged_over_directions_N_per_m": -0.9, "outer_atoms_move_out_from_slab_middle_A": [{"Cr": -0.06}, {"U": -0.12}], "moment_within_spheres_of_topmost_atoms_μB": [{"Cr": 3.02, "U": 2.12}, {"Cr": 3.32, "U": 2.46}], "their_moment_within_spheres_in_the_crystal_μB": [{"Cr": 2.56, "U": 1.93}, {"Cr": 2.87, "U": 1.93}]}, "ground_state": {"method": "r²SCAN", "program": "dft", "energy_above_hull_meV_per_atom": 1, "magnetic_order": "antiferromagnetic"}, "notes_on_the_results": {"notes": ["Those differ slightly, which adds to the error of any difference between the runs, and can by itself fail a check.", "The final run leaves forces of up to 0.27 eV/Å, so the slab isn't fully relaxed.", "The remaining notes are on the crystal's structure and ground state.", "The ground state's moments on uranium are the spins alone, without the orbital moments that spin–orbit coupling brings. The real moments on uranium, and their order, may be quite different, and in many such metals they vanish."]}, "run_times": {"this_property": ["The learned potential PET-OMat, first guess at the structure, which DFT may not use (18 atoms): 9 s on 4 vCPUs (AMD EPYC).", "The learned potential PET-OMat, screening and relaxations of candidate slabs, 3 runs (at most 96 atoms): from 97 s (1 face) to 5.3 min (14 faces) on 16 vCPUs, summing to 8.8 min.", "r²SCAN relaxation in a fixed cell (36 atoms, 50 k-points, spin-polarised, cell with vacuum, 7 steps): 26 min on 16 vCPUs (AMD EPYC).", "r²SCAN single point (36 atoms, 120 k-points, spin-polarised, cell with vacuum): 57 min on 16 vCPUs (Intel Xeon).", "r²SCAN single point (36 atoms, 75 k-points, spin-polarised, cell with vacuum): 51 min on 32 vCPUs (Intel Xeon).", "r²SCAN single point, 4 runs (spin-polarised): from 2.3 min (18 atoms, 900 k-points) to 8.3 min (36 atoms, 90 k-points, cell with vacuum) on 16 vCPUs, summing to 21 min.", "r²SCAN relaxation in a fixed cell, 2 runs (36 atoms, 40 k-points, spin-polarised, cell with vacuum): 4.2 min (9 steps) and 8.3 min (10 steps) on 16 vCPUs (AMD EPYC).", "Together these used 60 vCPU-hours.", "These runs were for 3 cuts of its faces together."]}}